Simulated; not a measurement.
{"formula": "C12H2F8N2", "space_group": "P2_1/c", "property": "electric field gradients and quadrupole couplings", "method": {"name": "r²SCAN+rVV10", "program": "dft", "known_error": "In our tests on 74 crystals, 83 quadrupole couplings of various elements lay typically 10% from the measured ones, and within 25% four times in five, though small ones can be far off."}, "notes": ["The gradients are for atoms at rest. Vzz is the tensor's principal value of largest size. A coupling is the size of eQVzz/h, for the isotope's tabulated quadrupole moment Q (Stone, IAEA, INDC(NDS)-0833, 2021). A site's number counts its element's sites in the structure's order.", "Our tests had no ²H, and no ¹⁴N in a molecule. Where water or a CH₃, NH₃ or NH₄ group turns, a measured coupling is an average, and can be far smaller."], "caution": "The crystal's structure or ground state is in some doubt; see the notes after the results.", "values": {"sites": {"C1": {"Vzz_1e21_V_per_m2": 4.21, "asymmetry": 0.66}, "C2": {"Vzz_1e21_V_per_m2": 2.14, "asymmetry": 0.27}, "C3": {"Vzz_1e21_V_per_m2": 4.14, "asymmetry": 0.68}, "C4": {"Vzz_1e21_V_per_m2": 4.0, "asymmetry": 0.76}, "C5": {"Vzz_1e21_V_per_m2": -1.13, "asymmetry": 0.28}, "C6": {"Vzz_1e21_V_per_m2": 3.86, "asymmetry": 0.66}, "H": {"Vzz_1e21_V_per_m2": 2.87, "asymmetry": 0.06, "isotope": "2H", "quadrupole_coupling_size_MHz": 0.198, "highest_NQR_line_MHz": 0.152}, "N": {"Vzz_1e21_V_per_m2": -11.2, "asymmetry": 0.19, "Vzz_axis": "at 57° to its shortest bond (to N)", "isotope": "14N", "quadrupole_coupling_size_MHz": 5.53, "highest_NQR_line_MHz": 4.42}, "F1": {"Vzz_1e21_V_per_m2": 28.4, "asymmetry": 0.13}, "F2": {"Vzz_1e21_V_per_m2": 28.5, "asymmetry": 0.16}, "F3": {"Vzz_1e21_V_per_m2": 28.4, "asymmetry": 0.16}, "F4": {"Vzz_1e21_V_per_m2": 28.7, "asymmetry": 0.23}}}, "structure": {"cell": {"a": 6.059, "b": 9.566, "c": 10.425, "beta": 120.29}, "sites": [["C", "4e", 0.1001, 0.1656, 0.1892], ["C", "4e", 0.1148, 0.1947, 0.6612], ["C", "4e", 0.2215, 0.0645, 0.1526], ["C", "4e", 0.2576, 0.1586, 0.5967], ["C", "4e", 0.3589, 0.0991, 0.0813], ["C", "4e", 0.3789, 0.2422, 0.0573], ["H", "4e", 0.0199, 0.1158, 0.6901], ["N", "4e", 0.4591, 0.5141, 0.5436], ["F", "4e", 0.0304, 0.6264, 0.2443], ["F", "4e", 0.2015, 0.569, 0.6825], ["F", "4e", 0.2827, 0.024, 0.5719], ["F", "4e", 0.4815, 0.7128, 1]], "relaxed_in": "r²SCAN+rVV10", "starting_structure": "a measured one from the Crystallography Open Database"}, "ground_state": {"method": "r²SCAN+rVV10", "program": "dft", "energy_above_hull_meV_per_atom": 382, "magnetic_order": "none"}, "notes_on_the_results": {"notes": ["By Löwdin's projections, N's p orbital along the axis of Vzz holds 1.55 electrons, and the two across it 1.06 each on average. These counts move charge from anions to cations, so they compare only between sites with like neighbours, and to about 0.03 electron. In our tests such counts followed large changes of a gradient, but not always those of about 10%.", "The remaining notes are on the crystal's structure and ground state.", "Its volume ends 5% smaller than in the measured structure from which it began. The calculation leaves out thermal and zero-point expansion.", "In our tests on crystals of molecules, so narrow a gap in r²SCAN+rVV10 was typically 25 to 40% narrower than HSE06's, which may itself be too narrow."]}, "run_times": {"this_property": ["r²SCAN+rVV10 single point with electric field gradients (48 atoms, 72 k-points): 31 s on 16 vCPUs (Intel Xeon).", "r²SCAN+rVV10 single point (48 atoms, 72 k-points): 74 s on 16 vCPUs (Intel Xeon).", "Together these used 28 vCPU-minutes."]}}